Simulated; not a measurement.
{"formula": "LaSb2O6", "space_group": "P-31m", "property": "Mössbauer parameters", "of": {"nucleus": "121Sb"}, "method": {"name": "r²SCAN", "program": "dft", "known_error": "In our tests its isomer shifts missed 16 measured ones by 0.5 mm/s on average, and its quadrupole couplings missed 83 measured ones of various elements, three of them Sb's, by 10% in the median."}, "notes": ["The parameters are for atoms at rest. Velocities are for the γ ray of 37.13 keV. The coupling is eQVzz, for the ground level's tabulated quadrupole moment Q of −543 mb (Stone, IAEA, INDC(NDS)-0833, 2021).", "The isomer shift is against InSb, from the density at the nucleus by a straight line that is fitted to the measured shifts of 16 sites. In our tests that line put InSb itself at +0.47 mm/s, and not at zero. How well it ranks similar crystals hasn't been tested.", "Spin–orbit coupling is left out, which can move the gradients at and beside Sb. In our tests it moved some heavy elements' by next to nothing, and Bi's in Bi₂Se₃ by over half."], "caution": "The crystal's structure or ground state is in some doubt; see the notes after the results.", "structure": {"cell": {"a": 5.469, "c": 5.147}, "sites": [["La", "1a", 0, 0, 0], ["Sb", "2d", "1/3", "2/3", 0.5], ["O", "6k", 0.3684, 0, 0.285]], "relaxed_in": "r²SCAN", "starting_structure": "a calculated one from the Open Quantum Materials Database"}, "values": {"sites": {"Sb": {"isomer_shift_mm_per_s": 2.7, "quadrupole_coupling_mm_per_s": -2.0, "Vzz_1e21_V_per_m2": 4.56, "asymmetry": 0, "Vzz_axis": "along c"}}}, "ground_state": {"method": "r²SCAN", "program": "dft", "energy_above_hull_meV_per_atom": 153, "magnetic_order": "none"}, "notes_on_the_results": {"notes": ["By Löwdin's projections, Sb's valence shell holds 1.23 s and 1.74 p electrons, of which the p orbital along the axis of Vzz holds 0.57 electrons, and the two across it 0.59 each on average. These counts move charge from anions to cations, so they compare only between sites with like neighbours, and to about 0.03 electron. In our tests an imbalance of under 0.2 electron followed the gradient poorly. In a few test crystals an s electron was worth about −19 mm/s of shift, and a p electron +1.", "The remaining notes are on the crystal's structure and ground state.", "By the formula's charges, its Sb has a partly filled s shell, so in the real crystal those ions may split into two valences and open a gap. In our tests BaBiO₃, SrBiO₃ and BiO₂ were metals with one Bi site, but had gaps in lower forms with two."]}, "run_times": {"this_property": ["r²SCAN single point with electric field gradients, 2 runs (9 atoms): 18 s (1,872 k-points) and 22 s (3,600 k-points) on 16 vCPUs (Intel Xeon).", "r²SCAN single point (9 atoms, 768 k-points): 26 s on 4 vCPUs (Intel Xeon).", "Together these used 12 vCPU-minutes."]}}